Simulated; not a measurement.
{"film": "amorphous In–Zn oxide (In:Zn = 5:1)", "defect": "an oxygen vacancy", "method": "Plane-wave PAW DFT in VASP 6.6.1, with the potentials In_d, Ga_d_GW, Zn, O and H, at 450 eV, in a periodic amorphous cell of about 72 metal atoms, made self-consistent at the one k-point (¼, ¼, ¼). Each run begins with a rough one in PBEsol, which in a charged cell gives a BRMIX warning, as it starts from neutral atoms. Every run is a single point at a structure that r²SCAN relaxed in our DFT code, in a cell that a learned potential had quenched. A defect's structure is a minimum from a search about one site. It needn't be the lowest there, nor its charge the stable one. The cell has one defect for about 100 O, and a uniform background cancels any charge. Its O are matched to the perfect film's by the least movement, which also names any vacant site, and a distance from the defect is from the nearest of that site and its H. The O K edge is the absorption of X-rays by one O's 1s electron, in the dipole approximation, as the mean of three polarisations. The cell is made self-consistent, without spin, with a whole 1s electron or half of one taken from that O and from the cell, in the meta-GGA r²SCAN or LAK. With that density held, the empty levels are found at four special k-points. A line's energy is its level, plus the cost in total energy of the whole hole in the same functional, plus one constant for each method, which puts crystalline ZnO's highest peak at 537.6 eV, the median of seven published spectra, which span 1.1 eV. Lines are Gaussians, 1 eV wide at half height, and there are no vibrations or excitations of a second electron. Everything is for 528 to 548 eV. The edge is where the cross-section first reaches 0.25 Mb, the mean energy is weighted by it, and a peak is a maximum that stands out by 3% of the highest. An initial-state shift is the depth of r²SCAN's 1s level with no hole, less the mean in the perfect cell. For that, the levels of the half of the atoms that lie furthest from the defect are aligned with the perfect cell's. The O is the hydroxyl's, or at a vacancy the one within 4 Å whose level the vacancy changes most, up or down. It's compared with the O at the same site of the perfect film. A film's spectrum would be the mean over all its O. The initial-state shifts aren't corrected for the charged defect's periodic images or background. In, Ga and Zn count as bonded to O within 2.65, 2.35 and 2.5 Å, and to H within 2.45, 2.2 and 2.25, and H to O within 1.3.", "film's_making": "The film is modelled by 7 cubic, periodic and stoichiometric cells of 174 atoms, with no surface and no hydrogen of their own. A learned potential cooled each from a melt, at 30 K/ps from 1,900 to 700 K, at no pressure. Most compositions were cooled more slowly, but those like this one then tend to crystallise. 1 more of this film's cells was dropped for beginning to crystallise. r²SCAN relaxed the cells to zero pressure, though a cube keeps a shear stress of about 1 GPa, and aged them: it put a vacancy (neutral, and +2) or a proton at each O, or a hydride beside each metal atom, relaxed, undid that and relaxed again, and kept any form that was over 0.04 eV lower with no O–O or metal–metal bond. A wider search can still find lower ones. A sputtered or ALD film isn't made so, and its structure may differ.", "known_errors": "At three sites in r²SCAN with a whole hole, a 3×3×3 mesh in place of the four k-points changed the cross-section by 1% on average, and moved the edge and peaks by at most 0.1 eV, though a faint peak can come or go. No larger cell was tried, and no second code has repeated a spectrum.", "lab_check": "Six measured peaks of crystalline β-Ga₂O₃, In₂O₃ and Mg(OH)₂ were compared with our nearest ones. On the scale that we had fixed beforehand, from the highest peaks of ZnO and MgO, r²SCAN's with a whole hole were 1.0 eV off on average, or 30% of the peaks' spacing, which misses our bar of 15%. That matched different peaks of MgO, so after seeing the spectra we set the scale here on ZnO alone. On it the miss is 0.5 eV (15%) with a whole hole in either functional, which is no fresh test. Half a hole does as well on the oxides, but gives no separate first peak in the hydroxide. The heights weren't checked, and we found no measured spectrum of a film like these or of a defect.", "series": "O K edges: oxygen vacancies in amorphous In–Zn oxide (In:Zn = 5:1)", "cell": {"name": "cell 7, site 89", "atoms_with_no_defect": "In60 Zn12 O102", "side_Å": 13.26, "film's_density_g/cm³": 6.63}, "charge": "+2", "metals_about_the_vacant_site_in_the_perfect_film": "In4", "atoms_within_4_Å_of_the_defect_or_described_below,_by_their_numbers_in_this_cell,_xyz_in_Å": "the vacant site: 0.00 0.00 0.00; In 4: 1.68 0.64 0.24; O 127: -1.56 0.46 -1.02; O 148: 1.32 -0.04 -1.64; O 117: 0.82 0.45 2.12; In 18: -0.64 -1.39 -1.85; O 110: 0.78 2.74 0.00; In 17: -1.53 2.46 0.12; In 30: -1.26 0.35 2.65; O 153: -2.18 -1.21 1.61; O 144: 2.63 -1.30 0.87; Zn 63: -3.22 -0.41 -0.03; O 87: -2.42 -2.16 -0.80; O 120: 0.39 -2.86 1.83; O 157: -1.08 2.40 2.20; O 83: -0.02 -3.38 -0.90; Zn 70: 1.13 1.28 -3.13; In 8: -1.45 -3.19 0.73; In 55: 1.76 -3.13 0.21; In 29: 1.59 -1.50 2.92; In 52: 1.02 2.99 2.12; O 103: 3.66 1.23 0.31; O 143: 0.78 -1.86 -3.36; O 151: -3.58 1.51 0.58; In 25: -2.42 1.43 -2.76", "O": "atom 148", "is": "the most changed O within 4 Å", "neighbours_(and_how_many_O_each_metal_has)": "Zn at 2.00 Å (4 O), In at 2.03 Å (5 O), In at 2.23 Å (6 O), In at 2.39 Å (6 O)", "from_the_defect_Å": 2.11, "in_the_perfect_film": "Zn at 1.93 Å (4 O), In at 2.12 Å (6 O), In at 2.15 Å (6 O), Zn at 2.16 Å (5 O)", "moved_from_there_Å": 1.53, "initial-state_shift_in_r²SCAN_eV": 0.36, "of_which_the_change_from_the_perfect_film_eV": 0.66, "absorption_in_the_perfect_film": {"cross-section_in_Mb_at_every_0.5_eV_from_528_eV": {"r²SCAN, whole hole": "0.00 0.00 0.00 0.00 0.01 0.04 0.09 0.18 0.30 0.49 0.74 0.92 0.87 0.81 0.79 0.69 0.65 0.71 0.72 0.68 0.66 0.66 0.69 0.73 0.72 0.69 0.66 0.56 0.46 0.43 0.41 0.35 0.27 0.26 0.27 0.29 0.31 0.34 0.33 0.33 0.34", "r²SCAN, half a hole": "0.00 0.00 0.00 0.02 0.04 0.08 0.14 0.22 0.33 0.51 0.75 0.85 0.82 0.89 0.90 0.78 0.76 0.78 0.78 0.79 0.80 0.80 0.86 0.89 0.87 0.86 0.82 0.70 0.61 0.59 0.53 0.41 0.34 0.33 0.33 0.35 0.39 0.39 0.38 0.37 0.38", "LAK, whole hole": "0.00 0.00 0.00 0.00 0.01 0.04 0.10 0.19 0.32 0.51 0.76 0.93 0.84 0.77 0.77 0.66 0.64 0.69 0.69 0.64 0.62 0.63 0.68 0.71 0.68 0.65 0.62 0.54 0.44 0.42 0.39 0.33 0.26 0.25 0.27 0.28 0.31 0.33 0.33 0.33 0.34"}, "peaks_in_eV_(and_Mb)": {"r²SCAN, whole hole": "533.6 (0.93), 536.8 (0.73), 539.5 (0.74)", "r²SCAN, half a hole": "533.4 (0.85), 534.7 (0.92), 539.4 (0.89)", "LAK, whole hole": "533.5 (0.93), 536.7 (0.70), 539.5 (0.71)"}, "edge_eV": {"r²SCAN, whole hole": 531.81, "r²SCAN, half a hole": 531.65, "LAK, whole hole": 531.76}, "mean_energy_eV": {"r²SCAN, whole hole": 538.51, "r²SCAN, half a hole": 538.71, "LAK, whole hole": 538.46}}, "absorption_with_the_defect": {"cross-section_in_Mb_at_every_0.5_eV_from_528_eV": {"r²SCAN, whole hole": "0.00 0.00 0.00 0.00 0.01 0.05 0.12 0.26 0.48 0.75 0.97 1.02 0.96 0.91 0.76 0.55 0.47 0.53 0.66 0.71 0.67 0.63 0.58 0.54 0.55 0.53 0.45 0.41 0.40 0.39 0.37 0.34 0.32 0.31 0.30 0.32 0.34 0.33 0.32 0.36 0.36", "r²SCAN, half a hole": "0.00 0.00 0.00 0.01 0.04 0.10 0.19 0.32 0.51 0.75 1.00 1.08 1.04 1.03 0.89 0.66 0.59 0.69 0.82 0.87 0.84 0.74 0.66 0.68 0.73 0.65 0.56 0.55 0.52 0.48 0.43 0.40 0.37 0.35 0.37 0.39 0.37 0.35 0.38 0.38 0.37", "LAK, whole hole": "0.00 0.00 0.00 0.00 0.02 0.06 0.14 0.29 0.51 0.76 0.93 0.99 0.98 0.91 0.72 0.52 0.46 0.52 0.63 0.66 0.62 0.60 0.55 0.51 0.52 0.51 0.44 0.40 0.39 0.38 0.36 0.34 0.32 0.31 0.30 0.32 0.33 0.32 0.32 0.35 0.35"}, "peaks_in_eV_(and_Mb)": {"r²SCAN, whole hole": "533.4 (1.02), 537.4 (0.71)", "r²SCAN, half a hole": "533.4 (1.08), 537.5 (0.87), 539.9 (0.73), 545.5 (0.39)", "LAK, whole hole": "533.5 (0.99), 537.4 (0.67)"}, "edge_eV": {"r²SCAN, whole hole": 531.46, "r²SCAN, half a hole": 531.26, "LAK, whole hole": 531.38}, "mean_energy_eV": {"r²SCAN, whole hole": 538.19, "r²SCAN, half a hole": 538.25, "LAK, whole hole": 538.13}}, "change_from_the_perfect_film_eV": {"edge": {"r²SCAN, whole hole": -0.35, "r²SCAN, half a hole": -0.4, "LAK, whole hole": -0.38}, "mean energy": {"r²SCAN, whole hole": -0.32, "r²SCAN, half a hole": -0.46, "LAK, whole hole": -0.33}}, "run_times": ["r²SCAN ground state, with core levels and field gradients, in VASP, 2 runs (173 to 174 atoms): 468 to 519 s each on 16 vCPUs (Intel Xeon).", "r²SCAN single point with a core hole, and its absorption at that density, in VASP, 2 runs (173 to 174 atoms): 2,073 to 2,630 s each on 16 vCPUs (Intel Xeon).", "r²SCAN single point with half a core hole, and its absorption at that density, in VASP, 2 runs (173 to 174 atoms): 2,083 to 2,087 s each on 16 vCPUs (AMD EPYC, Intel Xeon).", "LAK single point with a core hole, and its absorption at that density, in VASP, 2 runs (173 to 174 atoms): 2,086 to 2,383 s each on 16 vCPUs (AMD EPYC, Intel Xeon).", "LAK ground state, with core levels and field gradients, in VASP, 2 runs (173 to 174 atoms): 788 to 1,002 s each on 16 vCPUs (AMD EPYC, Intel Xeon)."]}